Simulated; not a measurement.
{"formula": "Zr3AuZn8", "space_group": "R3m", "property": "Bader charges", "method": {"name": "r²SCAN, with Bader's analysis of the density", "program": "our DFT code", "known_error": "In our tests on over 100 crystals, our DFT code's and VASP's mean charges of an element differed by 0.01 e in the median, and by about 0.3 e at most, in perchlorates, where our DFT code's match a calculation with all the electrons."}, "notes": ["Sites are numbered by element in the order of the structure's list, and are given only where an element's atoms differ by 0.05 e or more.", "A Bader charge is not an oxidation state: in a salt it's usually smaller, and in an alloy it also counts how the atoms share the space.", "Our own script averages the atoms' charges, and gives any maximum of the density on a bond between two like atoms of a non-metal or metalloid to those atoms.", "Electrons between the atoms, as in an electride, count as an atom's unless the density has a maximum there.", "The values leave out spin–orbit coupling.", "The remaining notes are on the crystal's structure and ground state.", "r²SCAN can give a metal moments that are too large, or that the real one lacks, and can choose the wrong order."], "values": {"mean_charges_e": {"Zr": 1.24, "Au": -0.9, "Zn": -0.35}, "charges_of_unlike_sites_e": {"Zr1": 1.4, "Zr2": 1.15, "Zr3": 1.17, "Zn1": -0.17, "Zn2": -0.51, "Zn3": -0.41, "Zn4": -0.3}, "mean_basin_volumes_Å3": {"Zr": 16.1, "Au": 23.2, "Zn": 15.2}}, "structure": {"cell": {"a": 5.135, "c": 25.327}, "sites": [["Zr", "3a", 0, 0, 0], ["Zr", "3a", 0, 0, 0.1266], ["Zr", "3a", 0, 0, 0.5051], ["Au", "3a", 0, 0, 0.6279], ["Zn", "3a", 0, 0, 0.315], ["Zn", "3a", 0, 0, 0.8144], ["Zn", "9b", 0.1651, 0.8349, 0.3984], ["Zn", "9b", 0.1663, 0.8337, 0.8974]], "relaxed_in": "r²SCAN", "starting_structure": "a calculated one from the Alexandria database"}, "ground_state": {"method": "r²SCAN", "program": "our DFT code", "energy_above_hull_meV_per_atom": 53, "magnetic_order": "ferromagnetic"}, "run_times": {"this_property": ["Our DFT code, r²SCAN single point with Bader charges (12 atoms, 512 k-points, spin-polarised): 50 s on 16 vCPUs (AMD EPYC)."]}}